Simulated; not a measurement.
{"material": "amorphous SiO₂/largely crystalline HfO₂ with an oxide layer of 75% Y and 25% P", "family": "dipole layers between amorphous silica and largely crystalline hafnia", "design": {"dopant": "P", "codopant": "Y", "share": 75}, "added_cations_1e14_per_cm2": {"P": 1.81, "Y": 5.44}, "method": "Learned potentials made this structure. NEP89 quenched the two films, and PET-MAD relaxed them, and then, with every mass set to 25 u, melted the middle of the stack at 5000 K, held it at 3200 K for 4.5 ps, cooled it to 1400 K in 9 ps and then to 100 K, and relaxed it. r²SCAN at 500 eV (PAW, Γ point, dipole correction) then relaxed it for up to 12 steps, towards 0.12 eV/Å. Atoms tagged 0 stayed where the potentials put them, and those tagged 2 moved as one body. The undoped stacks' and crystalline oxides' values were calculated beforehand in the DFT code, with the same PAW files. A threshold shift is the vacuum step of a blank, which is the same stack with a layer of HfO₂, less this stack's. In trials with P alone, no chain of bonds joined the silica to the hafnia in 3 of 16 cells. The shift of such a cell is that of two separate faces with the oxide between them, and not of a bonded gate stack.", "check_against_measurements": "This method missed its check: for six elements, differences between mean shifts were 0.32 V off, where 0.25 was allowed and predicting no change gives 0.44. That supports a large change's direction, and not its size. The other quantities are unchecked. No measured shift was compared for P. Measured with Y alone, in other stacks: −0.14 V for 0.1 nm of its oxide, and −0.22 V for 0.7 nm (Zheng et al., IEEE Transactions on Electron Devices, 2022).", "limits": "There is no silicon channel, gate metal or fixed charge, and the layer was put at the interface by hand. The potentials have no explicit long-range electrostatics. PET-MAD's energies favour large dipoles more than r²SCAN's do, so it probably exaggerates differences between layers. The slab's free faces can set its gap. The melt's height is fixed by an assumed volume for each oxide, which the added thickness mostly repeats.", "note": "This is one small glass. Its step scatters from glass to glass by 0.6 to 1.2 V, depending on the layer, so only the mean of many is a prediction. A state's shares are as the DFT code divides it among the atoms, and another division would give other shares.", "zero_of_the_shifts": "The blank only adds HfO₂ to HfO₂, which should shift nothing, yet its vacuum step lies 0.26 ± 0.05 V from that of the stack with no layer, for an unknown cause. So the zero of these shifts is unsure by about that much, and those from the blank were mostly more negative than the measured ones.", "threshold_shift_of_all_cells_V": {"mean": -0.339, "standard_error": 0.076, "cells": 128, "mean_from_the_stack_with_no_layer": -0.074}, "r2SCAN": {"vacuum_step_hafnia_less_silica_eV": -1.798, "slab_gap_eV": 3.769, "highest_filled_state_shares": {"Si": 0.02, "O": 0.95, "Hf": 0.01, "Y": 0.02, "P": 0.0}, "lowest_empty_state_shares": {"Si": 0.0, "O": 0.4, "Hf": 0.6, "Y": 0.0, "P": 0.0}, "threshold_shift_V": 0.29, "largest_force_left_eV_per_angstrom": 0.109, "dopants": {"P": {"effective_coordination_number": 3.86, "oxygen_bond_angstrom": 1.549, "share_of_its_oxygens_on_Si": 0.0, "share_of_its_oxygens_on_Hf": 0.5}, "Y": {"effective_coordination_number": 5.01, "oxygen_bond_angstrom": 2.256, "share_of_its_oxygens_on_Si": 0.44, "share_of_its_oxygens_on_Hf": 0.59}}, "Si_O_Si_bridges": 41, "oxygens_on_one_Si": 14, "O_O_bonds": 0}, "structure_from_the_learned_potentials": {"cell_angstrom": [10.5, 10.5, 30.0], "elements": "Si O O O O O O Si O Si O O Si O Si Si O O O O O O O Si O Si Si Si O Si O O Si O Si O O O Si Si O O O O O O Si Si O O O O O O Si Si O O O O O Si Si O O O O Si O Si O Si O Hf Hf O Hf Hf Hf O O Hf Hf O O Hf Hf O Hf O O O O O O O Hf O Hf Hf O O O Hf O O O O O O Hf O O Hf O O O Hf O O O Hf O O O Hf O Hf O O O O O O O Hf Hf O Hf Hf O O O O O O O Y O O O O O Y O Y Y O P O Y P O Y O O", "tags": "0001010101010001011001101010100111000001011010011110001100101100101111101222212122212212112121222111122122112211111112222221122111212121122121111111111111111111111111", "positions_angstrom": [[4.192, 7.309, 6.489], [10.113, 2.678, 7.165], [5.676, 0.878, 5.367], [4.535, 4.969, 12.352], [7.445, 2.252, 6.873], [6.772, 9.14, 13.3], [2.158, 2.069, 6.644], [4.092, 4.547, 13.885], [2.629, 6.923, 6.262], [2.349, 0.791, 12.262], [1.363, 6.406, 8.59], [2.501, 7.937, 10.444], [7.486, 5.762, 8.824], [6.693, 7.176, 8.711], [5.198, 10.013, 6.186], [8.46, 0.296, 10.034], [8.448, 8.192, 6.623], [7.555, 5.108, 10.262], [9.894, 8.742, 12.7], [10.499, 6.681, 6.222], [5.989, 3.708, 5.5], [3.863, 3.362, 10.244], [0.247, 6.78, 11.043], [3.377, 1.341, 7.44], [0.154, 6.493, 13.704], [1.363, 6.176, 6.962], [10.033, 10.314, 12.431], [5.959, 2.256, 6.25], [4.224, 7.912, 17.079], [1.162, 3.162, 7.326], [6.44, 9.789, 7.208], [9.477, 4.08, 11.81], [1.608, 6.638, 10.177], [9.862, 0.112, 10.849], [8.837, 1.728, 7.47], [5.156, 6.067, 6.13], [8.263, 9.516, 9.026], [6.666, 4.734, 7.87], [5.213, 7.354, 9.327], [0.004, 4.275, 16.066], [4.788, 8.552, 5.583], [6.472, 1.259, 13.689], [4.724, 5.909, 9.931], [4.737, 2.256, 7.35], [7.299, 0.352, 11.194], [1.644, 3.34, 8.881], [6.424, 5.077, 6.276], [7.255, 0.071, 12.845], [8.824, 0.525, 13.261], [3.224, 1.341, 13.462], [1.44, 5.101, 15.969], [8.926, 6.031, 8.14], [8.643, 1.626, 9.078], [3.774, 10.405, 6.856], [3.926, 4.875, 10.879], [8.174, 5.017, 11.755], [4.245, 7.67, 8.087], [7.83, 5.786, 5.775], [5.033, 8.531, 10.407], [1.404, 4.589, 6.639], [8.467, 6.581, 12.194], [9.936, 7.182, 12.4], [8.938, 6.659, 6.63], [8.978, 0.225, 6.858], [9.985, 3.614, 14.653], [2.813, 1.052, 8.937], [2.319, 5.338, 10.919], [2.579, 2.427, 9.842], [1.886, 2.005, 11.25], [3.677, 8.659, 11.334], [7.12, 4.472, 12.824], [8.029, 9.513, 7.416], [5.896, 7.149, 20.076], [9.595, 1.492, 24.206], [4.347, 9.326, 23.105], [0.848, 7.886, 24.629], [6.096, 1.49, 24.206], [9.635, 0.216, 20.47], [9.595, 6.742, 24.205], [4.355, 9.403, 20.964], [2.597, 8.209, 22.812], [7.845, 9.328, 23.108], [2.596, 6.738, 24.202], [7.8, 10.041, 20.849], [0.843, 5.446, 24.572], [0.846, 4.075, 23.103], [9.672, 5.606, 20.528], [7.841, 5.448, 24.578], [2.615, 0.075, 20.506], [0.769, 9.432, 20.978], [7.847, 2.64, 24.632], [9.248, 1.952, 19.722], [6.096, 2.961, 22.817], [4.659, 4.647, 17.096], [7.847, 7.89, 24.633], [4.345, 7.887, 24.631], [7.844, 4.078, 23.106], [4.411, 4.378, 20.902], [4.515, 8.191, 19.108], [5.958, 0.36, 20.254], [9.327, 7.329, 19.709], [2.596, 2.958, 22.811], [4.344, 2.637, 24.631], [2.588, 5.2, 20.37], [7.841, 0.199, 24.581], [9.584, 0.239, 22.621], [6.481, 6.238, 16.234], [5.662, 9.755, 18.706], [0.848, 2.637, 24.63], [2.591, 0.234, 22.62], [0.551, 3.021, 19.151], [7.882, 4.594, 21.02], [1.103, 7.093, 17.652], [3.056, 6.279, 16.654], [2.586, 9.249, 18.939], [1.119, 6.6, 20.57], [0.026, 3.074, 17.17], [0.846, 9.325, 23.104], [9.595, 8.213, 22.817], [6.091, 0.238, 22.621], [0.843, 0.196, 24.573], [4.346, 4.076, 23.104], [2.592, 5.484, 22.619], [6.362, 1.994, 19.111], [4.073, 5.908, 14.836], [6.096, 6.739, 24.205], [6.09, 5.487, 22.619], [6.137, 5.314, 20.431], [9.57, 4.423, 18.996], [1.126, 1.292, 20.011], [4.346, 0.196, 24.576], [0.976, 0.27, 12.939], [6.097, 8.212, 22.817], [4.038, 1.362, 20.076], [9.584, 5.488, 22.62], [4.64, 1.381, 14.73], [0.626, 8.046, 19.29], [9.596, 2.963, 22.817], [2.596, 1.489, 24.204], [0.187, 7.132, 15.787], [4.346, 5.445, 24.575], [3.889, 1.433, 16.623], [3.396, 6.358, 18.974], [0.8, 4.134, 20.949], [2.116, 7.791, 15.526], [9.647, 8.843, 16.289], [2.626, 3.949, 13.731], [2.92, 9.692, 16.529], [9.531, 5.57, 16.302], [0.857, 0.089, 16.705], [2.428, 3.766, 18.914], [8.857, 0.752, 16.928], [6.663, 4.802, 18.454], [7.683, 3.124, 14.209], [6.966, 3.711, 16.336], [0.759, 4.393, 12.961], [5.258, 7.96, 14.367], [3.927, 7.997, 12.744], [9.926, 10.188, 17.042], [9.969, 9.769, 18.608], [4.324, 2.665, 18.314], [6.191, 4.967, 16.934], [5.108, 3.396, 14.461], [8.124, 2.822, 18.109], [4.513, 9.878, 15.042], [3.191, 10.209, 11.432]]}, "structure_after_r2SCAN": {"cell_angstrom": [10.5, 10.5, 30.0], "elements": "Si O O O O O O Si O Si O O Si O Si Si O O O O O O O Si O Si Si Si O Si O O Si O Si O O O Si Si O O O O O O Si Si O O O O O O Si Si O O O O O Si Si O O O O Si O Si O Si O Hf Hf O Hf Hf Hf O O Hf Hf O O Hf Hf O Hf O O O O O O O Hf O Hf Hf O O O Hf O O O O O O Hf O O Hf O O O Hf O O O Hf O O O Hf O Hf O O O O O O O Hf Hf O Hf Hf O O O O O O O Y O O O O O Y O Y Y O P O Y P O Y O O", "tags": "0001010101010001011001101010100111000001011010011110001100101100101111101222212122212212112121222111122122112211111112222221122111212121122121111111111111111111111111", "positions_angstrom": [[4.192, 7.309, 6.489], [10.113, 2.678, 7.165], [5.676, 0.878, 5.367], [4.732, 4.906, 12.196], [7.445, 2.252, 6.873], [6.967, 9.055, 13.222], [2.158, 2.069, 6.644], [4.208, 4.503, 13.709], [2.629, 6.923, 6.262], [2.441, 0.81, 12.278], [1.363, 6.406, 8.59], [2.482, 7.947, 10.491], [7.486, 5.762, 8.824], [6.693, 7.176, 8.711], [5.198, 10.013, 6.186], [8.512, 0.287, 10.014], [8.448, 8.192, 6.623], [7.54, 5.12, 10.286], [10.075, 8.656, 12.583], [10.499, 6.681, 6.222], [5.989, 3.708, 5.5], [3.925, 3.318, 10.154], [0.278, 6.574, 10.991], [3.377, 1.341, 7.44], [0.292, 6.339, 13.578], [1.363, 6.176, 6.962], [10.158, 10.237, 12.349], [5.959, 2.256, 6.25], [4.602, 7.759, 16.768], [1.162, 3.162, 7.326], [6.44, 9.789, 7.208], [9.289, 3.91, 11.912], [1.668, 6.616, 10.153], [9.941, 0.078, 10.781], [8.837, 1.728, 7.47], [5.156, 6.067, 6.13], [8.263, 9.516, 9.026], [6.666, 4.734, 7.87], [5.213, 7.354, 9.327], [0.463, 3.996, 15.811], [4.788, 8.552, 5.583], [6.662, 1.224, 13.642], [4.749, 5.883, 9.833], [4.737, 2.256, 7.35], [7.379, 0.354, 11.182], [1.644, 3.34, 8.881], [6.424, 5.077, 6.276], [7.385, 0.01, 12.809], [8.967, 0.457, 13.2], [3.274, 1.358, 13.496], [1.873, 4.83, 15.842], [8.926, 6.031, 8.14], [8.643, 1.626, 9.078], [3.774, 10.405, 6.856], [4.014, 4.826, 10.784], [8.089, 5.013, 11.809], [4.245, 7.67, 8.087], [7.83, 5.786, 5.775], [5.039, 8.534, 10.392], [1.404, 4.589, 6.639], [8.53, 6.554, 12.182], [10.027, 7.087, 12.352], [8.938, 6.659, 6.63], [8.978, 0.225, 6.858], [10.436, 3.37, 14.388], [2.813, 1.052, 8.937], [2.413, 5.301, 10.829], [2.606, 2.422, 9.819], [1.941, 2.044, 11.263], [3.705, 8.657, 11.346], [7.142, 4.526, 12.998], [8.029, 9.513, 7.416], [6.346, 6.915, 19.747], [10.079, 1.272, 23.932], [4.831, 9.105, 22.831], [1.332, 7.666, 24.355], [6.58, 1.27, 23.932], [10.109, 0.032, 20.208], [10.079, 6.521, 23.931], [4.821, 9.155, 20.68], [3.081, 7.988, 22.538], [8.329, 9.108, 22.834], [3.081, 6.518, 23.928], [8.289, 9.818, 20.601], [1.327, 5.225, 24.297], [1.33, 3.854, 22.829], [10.137, 5.369, 20.259], [8.325, 5.228, 24.304], [3.096, -0.14, 20.232], [1.247, 9.227, 20.722], [8.331, 2.42, 24.358], [9.718, 1.745, 19.436], [6.58, 2.74, 22.542], [5.025, 4.476, 16.887], [8.331, 7.669, 24.358], [4.83, 7.666, 24.357], [8.329, 3.858, 22.832], [4.881, 4.163, 20.612], [4.987, 8.002, 18.781], [6.447, 0.123, 19.986], [9.757, 7.109, 19.49], [3.08, 2.738, 22.537], [4.828, 2.417, 24.356], [3.041, 4.998, 20.115], [8.325, -0.021, 24.306], [10.068, 0.019, 22.347], [6.88, 6.027, 16.046], [6.162, 9.539, 18.426], [1.333, 2.416, 24.356], [3.076, 0.014, 22.346], [1.018, 2.797, 18.865], [8.35, 4.375, 20.744], [1.44, 6.803, 17.488], [3.365, 6.095, 16.502], [3.029, 9.05, 18.66], [1.565, 6.387, 20.351], [0.451, 2.778, 16.903], [1.331, 9.104, 22.83], [10.079, 7.993, 22.543], [6.575, 0.018, 22.346], [1.327, -0.024, 24.299], [4.83, 3.856, 22.829], [3.077, 5.264, 22.345], [6.865, 1.763, 18.899], [4.326, 5.826, 14.675], [6.58, 6.518, 23.931], [6.574, 5.267, 22.345], [6.606, 5.1, 20.153], [10.05, 4.207, 18.716], [1.606, 1.08, 19.749], [4.831, -0.025, 24.302], [1.067, 0.236, 12.887], [6.581, 7.991, 22.543], [4.538, 1.145, 19.883], [10.068, 5.268, 22.346], [4.832, 1.329, 14.641], [1.046, 7.828, 19.087], [10.08, 2.742, 22.543], [3.08, 1.269, 23.929], [0.471, 6.903, 15.634], [4.83, 5.224, 24.301], [4.221, 1.256, 16.567], [3.801, 6.198, 18.727], [1.27, 3.909, 20.683], [2.349, 7.608, 15.391], [9.932, 8.61, 16.106], [2.696, 4.082, 13.424], [3.186, 9.543, 16.321], [9.932, 5.237, 16.09], [1.136, -0.1, 16.404], [2.883, 3.582, 18.667], [9.154, 0.516, 16.737], [7.051, 4.499, 18.194], [8.193, 2.977, 13.894], [7.276, 3.459, 16.039], [0.885, 4.268, 12.546], [5.451, 7.852, 14.277], [4.006, 7.947, 12.712], [10.24, 9.969, 16.818], [10.389, 9.556, 18.377], [4.82, 2.512, 18.167], [6.553, 4.731, 16.67], [5.042, 3.294, 14.363], [8.57, 2.613, 17.813], [4.68, 9.8, 14.808], [3.271, 10.227, 11.432]]}, "run_times": ["melt and quench of 2 cells with the learned potential PET-MAD, 64 runs (166 atoms): 2,109 to 5,119 s each on 4 vCPUs (AMD EPYC, Intel Xeon).", "r²SCAN relaxation, 128 runs (166 atoms): 110 to 1,414 s each on 16 vCPUs (AMD EPYC, Intel Xeon).", "HSE06 single point, 4 runs (166 atoms): 738 to 1,141 s each on 16 vCPUs (Intel Xeon)."]}